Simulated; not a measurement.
{"formula": "Tl2SbF5", "space_group": "Cmcm", "property": "lattice thermal conductivity", "of": {"temperature_K": 300}, "method": {"name": "the phonons' Boltzmann equation with three-phonon, four-phonon and isotope scattering, and wave-like tunnelling between branches, on forces from r²SCAN+rVV10", "program": "The DFT code, phono3py 4.13 and FourPhonon 1.3, with our own scripts for the force constants", "known_error": "In our tests near 300 K, some in PBEsol, crystals that were too anharmonic for this method or had imaginary modes came out at 0.3 to 4 times the measured value."}, "notes": ["The crystal is taken as perfectly ordered, and any mixing of its elements on one kind of site, as in a solid solution, would usually lower the conductivity, and greatly if their masses differ widely.", "An element's sites are numbered in the order in which the structure lists them.", "Wavevectors q are in the reciprocal axes of the conventional cell. After ≡ comes the shortest equivalent one.", "The vibrations are calculated without spin–orbit coupling, which can shift them with such heavy atoms.", "The remaining notes are on the crystal's structure and ground state.", "Without spin–orbit coupling, the gap in r²SCAN+rVV10 of a halide of Tl or Pb is typically about 10% too narrow.", "With spin–orbit coupling a gap in r²SCAN+rVV10 is usually too narrow, so it needn't be nearer the real one than the gap without."], "caution": "Some of these results are doubtful; see the notes after them.", "values": {"conductivity_W_per_m_K": null}, "structure": {"cell": {"a": 6.388, "b": 13.407, "c": 6.68}, "sites": [["Tl", "4c", 0, 0.0623, 0.25], ["Tl", "4c", 0, 0.7449, 0.25], ["Sb", "4c", 0, 0.4111, 0.25], ["F", "4c", 0, 0.2639, 0.25], ["F", "16h", 0.2294, 0.38, 0.0359]], "relaxed_in": "r²SCAN+rVV10", "starting_structure": "a calculated one from the Materials Project"}, "ground_state": {"method": "r²SCAN+rVV10", "program": "dft", "energy_above_hull_meV_per_atom": 0, "magnetic_order": "none"}, "notes_on_the_results": {"notes": ["The conductivity isn't settled, since at 300 K the calculated widths of its phonons are on average 16.0% of their frequencies, counting none as over 100%, and we trust this perturbation theory only up to 8%. Without four-phonon scattering, whose calculated rates are unsure once they are so high, the mean width would be 8.5%. The fitted force constants give no imaginary phonon.", "Much of the heat would pass by tunnelling between modes, which this method overestimates in a crystal of weakly bound layers, chains or molecules. The solution itself came to 0.55 W/(m K), as a mean over directions. That and the figures below may be far off, and count as no values. In our tests, crystals that were too anharmonic mostly came out at 0.4 to 0.9 times their measured conductivities, but CuI at 4 times. The force constants were fitted to the forces in 86 randomly displaced supercells, with Born charges found by perturbation theory with r²SCAN.", "By direction, the solution came to 0.61 W/(m K) along a, 0.37 along b and 0.67 along c. The lowest isn't settled, since much of it is tunnelling between modes, which this method overestimates across weakly bound layers or chains.", "The heat capacity is 2.13 MJ/(m³ K). In displacements as large as classical thermal motion's, the cubic forces are 22% of the harmonic ones. The strongest bonds set that figure, which says little of a loosely held atom. Over all the modes, most of which carry little heat, the phonons' widths are on average 16.0% of their frequencies, and would be 8.5% without four-phonon scattering. Four-phonon collisions make 30% of the scattering of those that carry the heat.", "Half of the heat is carried by phonons below 33 cm⁻¹, and nine tenths below 371, in a spectrum that reaches 538 and whose widest gap runs from 437 to 504. Half is carried by free paths of over 1.4 nm, in modes that hold 2.7% of the heat capacity. Half is carried by phonons that are faster than 1.2 km/s, and half by those that live longer than 1.3 ps. These medians follow whichever modes still carry the heat, so more scattering can raise them.", "By frequency, in steps of 50 cm⁻¹ from zero, the shares of the heat are 58, 9, 3, 3, 5, 5, 3 and 9%, with 5% above 400. By branch, counted from the lowest at each wavevector, the first 6 carry 23, 16, 10, 2, 1 and 2%, and the other 42 together 46%.", "These are the 8 modes with the largest shares of the heat on this mesh of 378 wavevectors, each with its number of equivalent wavevectors, its frequency, speed and lifetime, and their joint share: branch 1 at q = (1/9, 0, 1/7), ×4, 8 cm⁻¹, 1.3 km/s, 19 ps, 2.8%; branch 3 at q = (1/9, 0, 0), ×2, 15 cm⁻¹, 2.5 km/s, 9.4 ps, 2.4%; branch 3 at q = (0, 0, 1/7), ×2, 19 cm⁻¹, 2.5 km/s, 7.0 ps, 2.3%; branch 1 at q = (1/9, 1/3, 1/7), ×8, 13 cm⁻¹, 1.2 km/s, 9.2 ps, 2.1%; branch 2 at q = (1/9, 0, 1/7), ×4, 11 cm⁻¹, 1.3 km/s, 9.9 ps, 1.4%; branch 1 at q = (1/9, 1/3, 0), ×4, 12 cm⁻¹, 1.1 km/s, 12 ps, 1.4%; branch 1 at q = (0, 1/3, 0), ×2, 11 cm⁻¹, 1.3 km/s, 13 ps, 1.4%; branch 3 at q = (0, 1/3, 1/7), ×4, 25 cm⁻¹, 1.8 km/s, 4.2 ps, 1.4%. The modes nearest Γ also stand for the longer waves that the mesh misses, so their shares, and those of the lowest frequencies, depend on the mesh. The four-phonon rates are sampled at random, so the lifetime and share of a mode that is scattered mostly that way can be far off.", "It would be 29% higher without four-phonon scattering, the same with one isotope of each element, and the same by relaxation times, which treat every collision as resisting the flow. Tunnelling between modes gives 52% of it, or 0.29 W/(m K), which is left out of the shares of the heat above. Our own correction for the longest sound waves, which phono3py's mesh samples poorly, gives 5% of the conductivity. In grains of 100 nm, whose walls scatter every phonon, it is 0.54 W/(m K), or 98% as much. That includes 0.29 W/(m K) of tunnelling, which was calculated again with the walls' scattering added to the modes' widths. Of the heat in those grains, tunnelling aside, half is carried below 38 cm⁻¹ and nine tenths below 371, and the lowest three branches carry 46%. Tunnelling isn't calculated again for the mean values without four-phonon scattering and with one isotope of each element, but is held at 0.29 W/(m K).", "By the fitted force constants, the lowest optical mode at Γ is 27 cm⁻¹, moving the atoms mostly along a, with 81% of its kinetic energy on Tl (56% on Tl2 and 25% on Tl1) and 14% on F (11% on F2); and the lowest mode of the waves that double the cell, at the zone-boundary point q = (1, 0, 0) ≡ (0, 1, 0), is 16 cm⁻¹, moving the atoms mostly along c, with 77% of its kinetic energy on Tl (49% on Tl2 and 28% on Tl1) and 20% on F (14% on F2). Under 40 cm⁻¹ the fit can be off by tens of cm⁻¹, and can hide a weak instability. A mode can be low because its atoms are heavy, so these shares needn't show which atom is held most loosely.", "At 300 K its phonons are strongly damped. Heat then also shifts their frequencies, which is left out, and can change the value by a third or more.", "A separate calculation of its harmonic spectrum, by frozen waves, found no imaginary mode at its own wavevectors."]}, "run_times": {"this_property": ["Drawing of randomly displaced supercells: 2 s on 4 vCPUs (AMD EPYC).", "r²SCAN+rVV10 single point, 41 runs: from 5 s (64 atoms, 4 k-points) to 46 s (80 atoms, 4 k-points) on 16 vCPUs, summing to 8.7 min.", "r²SCAN+rVV10 single point, 47 runs: from 8 s (48 atoms, 4 k-points) to 87 s (80 atoms, 4 k-points) on 4 vCPUs, summing to 26 min.", "r²SCAN+rVV10 single point, 2 runs (80 atoms, 4 k-points): 3 s each on one H100 GPU.", "r²SCAN DFPT permittivity and Born charges with their ground state (16 atoms, 36 k-points, further k-points of its own for the field's response): 39 s on 4 vCPUs (Intel Xeon 6975P-C).", "phono3py and FourPhonon, phonon Boltzmann transport with three-phonon scattering and randomly sampled four-phonon processes, after a fit of force constants to given forces (16 atoms, 378 three-phonon q-points): 5.3 min on 16 vCPUs (AMD EPYC).", "Together these used 5.5 vCPU-hours and 6 s of an H100."]}}